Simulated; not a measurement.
{"formula": "AgSbTe2", "space_group": "R-3m", "property": "Mössbauer parameters", "of": {"nucleus": "121Sb"}, "method": {"name": "r²SCAN+rVV10", "program": "dft", "known_error": "In our tests its isomer shifts missed 16 measured ones by 0.5 mm/s on average, and its quadrupole couplings missed 83 measured ones of various elements, three of them Sb's, by 10% in the median."}, "notes": ["The parameters are for atoms at rest. Velocities are for the γ ray of 37.13 keV. The coupling is eQVzz, for the ground level's tabulated quadrupole moment Q of −543 mb (Stone, IAEA, INDC(NDS)-0833, 2021).", "The isomer shift is against InSb, from the density at the nucleus by a straight line that is fitted to the measured shifts of 16 sites. In our tests that line put InSb itself at +0.47 mm/s, and not at zero. How well it ranks similar crystals hasn't been tested.", "Spin–orbit coupling is left out, which can move the gradients at and beside Sb and Te. In our tests it moved some heavy elements' by next to nothing, and Bi's in Bi₂Se₃ by over half.", "The remaining notes are on the crystal's structure and ground state.", "r²SCAN+rVV10 puts Cu's and Ag's filled d levels too high, so such a compound's gap is typically 0.6 to 1.1 eV too narrow, and can close."], "caution": "The crystal's structure or ground state is in some doubt; see the notes after the results.", "values": {"sites": {"Sb": {"isomer_shift_mm_per_s": -5.98, "quadrupole_coupling_mm_per_s": 0.07, "Vzz_1e21_V_per_m2": -0.152, "asymmetry": 0, "Vzz_axis": "along c"}}}, "structure": {"cell": {"a": 4.314, "c": 20.698}, "sites": [["Ag", "3a", 0, 0, 0], ["Sb", "3b", 0, 0, 0.5], ["Te", "6c", 0, 0, 0.2541]], "relaxed_in": "r²SCAN+rVV10", "starting_structure": "a guess, made by putting other elements into another crystal's structure, and relaxing or resizing it with learned potentials"}, "ground_state": {"method": "r²SCAN+rVV10", "program": "dft", "energy_above_hull_meV_per_atom": 11, "magnetic_order": "none"}, "notes_on_the_results": {"notes": ["By Löwdin's projections, Sb's valence shell holds 1.93 s and 2.76 p electrons, of which the p orbital along the axis of Vzz holds 0.91 electrons, and the two across it 0.92 each on average. These counts move charge from anions to cations, so they compare only between sites with like neighbours, and to about 0.03 electron. In our tests an imbalance of under 0.2 electron followed the gradient poorly. In a few test crystals an s electron was worth about −19 mm/s of shift, and a p electron +1.", "The remaining notes are on the crystal's structure and ground state.", "The crystal's relaxation moved far from the starting structure.", "The crystal's relaxation began in space group C2/c with 16 atoms in the primitive cell, and ended within 0.03 Å of the higher symmetry of space group R-3m."]}, "run_times": {"this_property": ["r²SCAN+rVV10 single point with electric field gradients, 2 runs (4 atoms): 8 s (8,788 k-points) and 8 s (4,000 k-points) on 16 vCPUs (AMD EPYC).", "r²SCAN+rVV10 single point (4 atoms, 2,048 k-points): 26 s on 4 vCPUs (Intel Xeon).", "Together these used 6.0 vCPU-minutes."]}}